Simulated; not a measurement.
{"formula": "Ag2CdZn3Ga2S8", "space_group": "P1", "property": "point defect", "of": {"defect": "Cd on Zn's site", "site": ["Zn", "1a", 0.4868, 0.833, 0.7584]}, "method": {"name": "HSE06 supercell at one k-point, with the atoms held where r²SCAN left them after a search in PBEsol, and corrected for its size", "program": "VASP 6.6.1, with our DFT code for the band gap and the permittivities, and pydefect 0.10.1 for the correction", "known_error": "This sort of defect wasn't checked systematically, but donors' levels deeper than 0.1 eV were 0.3 eV from measured ones on average, and anion vacancies' 0.5 eV."}, "notes": ["VASP then ran HSE06 on one of the defect's structures and on the perfect cell, with the atoms held. Those are the states that were stable in r²SCAN or might become so, and the hybrid hasn't tested any other charge. The valence-band top is the perfect cell's highest level, moved by r²SCAN's step from its k-point to the true top, and the gap of 2.7 eV is HSE06's by our DFT code.", "An electron that might trap itself beside it wasn't sought. Only the nearest neighbours are listed, so longer bonds may be left out.", "The remaining notes are on the crystal's structure and ground state.", "r²SCAN puts Cu's and Ag's filled d levels too high, so such a compound's gap is typically 0.6 to 1.1 eV too narrow, and can close."], "caution": "Some of these results are doubtful; see the notes after them.", "values": {"host_band_gap_eV": 2.66, "stable_charges": [0], "transition_levels": []}, "structure": {"cell": {"a": 6.421, "b": 6.683, "c": 7.917, "alpha": 90.15, "beta": 90.03, "gamma": 89.86}, "sites": [["Ag", "1a", 0, 0, 0], ["Ag", "1a", 0.4882, 0.3203, 0.515], ["Cd", "1a", 0.9903, 0.4999, 0.2605], ["Zn", "1a", 0.4889, 0.8412, 0.2557], ["Zn", "1a", 0.4868, 0.833, 0.7584], ["Zn", "1a", 0.9888, 0.4995, 0.7581], ["Ga", "1a", 0.4896, 0.3445, 1.0032], ["Ga", "1a", 0.985, 0.9879, 0.5137], ["S", "1a", 0.3424, 0.9647, 0.5087], ["S", "1a", 0.3532, 0.5067, 0.775], ["S", "1a", 0.3851, 0.5047, 0.2431], ["S", "1a", 0.3915, 0.0129, 0.0058], ["S", "1a", 0.8438, 0.3524, 0.9934], ["S", "1a", 0.8523, 0.8547, 0.2726], ["S", "1a", 0.8528, 0.823, 0.7412], ["S", "1a", 0.8839, 0.3138, 0.5241]], "relaxed_in": "r²SCAN", "starting_structure": "a calculated one from the Materials Project"}, "ground_state": {"method": "r²SCAN", "program": "our DFT code", "energy_above_hull_meV_per_atom": 8, "magnetic_order": "none"}, "notes_on_the_results": {"notes": ["Charges from +2 to −2 were calculated, in a supercell of 64 atoms whose images lie 12.2 Å apart. There, at one mean-value k-point, away from Γ, VASP relaxed 17 defect structures with PBEsol, and then, with r²SCAN, the best at each charge that the defect held. A relaxation stops, often at its first step in the second functional, once it is predicted to gain under 4 meV more in the first or 8 meV in the second, and that gain is counted. One that runs out of steps may have up to 50 meV left. The size correction (after Kumagai and Oba) uses a static permittivity of 8.6 to 9.0 by axis. Of three sites it is on the one that is lowest at a charge of 0, by 0.02 and 0.18 eV in PBEsol. Its other charges were started only there, and on another site its levels may differ.", "The defect is neutral at every Fermi level, with no level found in the gap. No positive state was found to be stable in the gap. No negative state was found to be stable in the gap.", "Counting from the valence-band top, the study from r²SCAN's energies, in the same gap, has no level in the gap.", "At a charge of 0, it has 4 S at 2.54 Å, where Zn had 4 S at 2.35 to 2.38 Å.", "HSE06 often makes so wide a gap too narrow, by a few tenths of an eV or, in the widest, by over 2 eV, so levels may lie further from one edge or both than is given, and one just inside the true gap may be missed."]}, "run_times": {"this_property": ["Our DFT code, r²SCAN single point (16 atoms, 36 k-points): 23 s on 4 vCPUs (AMD EPYC).", "Our DFT code, HSE06 single point with band energies (16 atoms, 36 k-points, bands at 1 k-point): 5.1 min on 16 vCPUs (AMD EPYC).", "Our DFT code, r²SCAN single point with band energies (16 atoms, 60 k-points, bands at 4 k-points): 17 s on 16 vCPUs (AMD EPYC).", "Our DFT code, r²SCAN DFPT Γ-point phonons, permittivity and Born charges with their ground state (16 atoms, 48 k-points, further k-points of its own for the field's response): 3.4 min on 16 vCPUs (AMD EPYC).", "pydefect, finite-size charge corrections, 14 runs: 2 to 3 s each on 4 vCPUs (AMD EPYC), summing to 36 s.", "Its runs, timed or not, include those on the perfect crystal, and the semilocal search for the defect's structures."]}}